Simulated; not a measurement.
{"formula": "Ni4GaAl", "space_group": "C2/m", "property": "optical response and colour of a metal", "method": {"name": "r²SCAN", "program": "dft", "known_error": "In our tests on 21 metals, its reflectance near 633 nm missed the measured one by 4 percentage points in the median, but by 19 to 28 in copper, TiN and AuAl₂, and in an earlier test by 38 in VN."}, "notes": ["The spectrum is that of independent particles, without local fields or spin–orbit coupling. The free electrons' damping isn't calculated, but taken as 0.1 eV. The transitions between bands are smeared by 0.1 eV, and their lifetimes, which would smooth peaks and dips, are left out.", "A reflectance is a flat surface's at normal incidence, and the colour is that of its mirror reflection in daylight. They and ε are means over polarisations. The film is free-standing and has that mean ε, and the sunlight is AM1.5G. The sphere is far smaller than the wavelength, and a value for a range is a mean over photon energy.", "The lowest plasmon is taken as the first energy at which ε₁ rises through zero with an ε₂ under 2, or under 5 if that zero is sharp. The strongest peak of energy loss can lie far higher. Over 8 eV ε₁ often grazes zero, so the plasmon can be many eV wide, and another zero could have counted. Its energy hasn't been tested against measurement."], "values": {"unscreened_plasma_energy_of_free_electrons_eV": 5.52, "least_unscreened_plasma_energy_over_polarisations_eV": 5.28, "polarisation_of_plasmon_and_onset": "in the direction in which the crystal conducts best", "lowest_plasmon_eV": 18.12, "interband_onset_eV": null, "reflectance_percent": {"450 nm": 43, "550 nm": 53, "633 nm": 58, "650 nm": 59}, "permittivity_at_633_nm": {"ε1": -6.4, "ε2": 13}, "interband_ε2": {"0.5 eV": 60, "0.75 eV": 38, "1 eV": 28, "1.25 eV": 22, "1.5 eV": 17, "2 eV": 12, "3 eV": 8.6, "5 eV": 9.3}, "plasmonic_quality_−ε1/ε2_at_633_nm": 0.51, "colour_CIELAB": {"L*": 78, "a*": 2, "b*": 10, "C*": 10}, "sunlight_absorbed_by_an_opaque_piece_percent": 37, "daylight_through_a_10_nm_film_percent": 37, "width_of_hyperbolic_range_eV": 0.0, "absorption_of_a_small_sphere_in_water_um2_per_um3": {"400 to 700 nm": 24, "700 to 1350 nm": 5.7}, "mean_interband_ε2_from_800_to_2500_nm": 31}, "structure": {"cell": {"a": 8.469, "b": 2.634, "c": 6.625, "beta": 113.02}, "sites": [["Ni", "4i", 0.3342, 0, 0.6671], ["Ni", "4i", 0.3363, 0, 0.1683], ["Ga", "2a", 0, 0, 0], ["Al", "2c", 0, 0, 0.5]], "relaxed_in": "r²SCAN", "starting_structure": "a calculated one from the Alexandria database"}, "ground_state": {"method": "r²SCAN", "program": "dft", "energy_above_hull_meV_per_atom": 90, "magnetic_order": "none"}, "notes_on_the_results": {"notes": ["The free electrons' plasma energy is 5.52 eV (5.9 at 13° from a, 5.4 along b and 5.3 at 10° from c). The plasmon is given for light polarised in the direction in which the crystal conducts best. That polarisation's ε₁ first rises through zero at 2.68 eV, but with an ε₂ of 11 that is too damped to count as a plasmon. The lowest zero that is sharp, or has little loss, is the plasmon at 18.12 eV.", "Up to 8 eV, the mean ε₂ of the transitions between bands has a local peak of 11 at 5.2 eV. For light polarised in the direction in which the crystal conducts best, the ε₂ of the transitions between bands is already over 1 at 0.3 eV, the lowest energy that is looked at, so no onset is given. A clear window, in which it stays under 1 just above the plasmon, is looked for only where the plasmon lies under 5 eV.", "At 633 nm, by axis, ε is −12 + 14i along c, −4.8 + 11i along b and −2.8 + 13i perpendicular to the bc plane. Depending on the polarisation, the reflectance runs from 52 to 68%, a contrast of 17 points by the unrounded values.", "The absorption of a small sphere of it in water has no strong, clear peak between 0.5 and 5 eV. The sphere's plasmon needs ε₁ near −3.5 and a small ε₂.", "From 2.61 eV to 3.41 eV, ε₁ is negative for one polarisation and positive for another, and that is the widest of several such stretches. But to count as hyperbolic it has to be larger in size than ε₂ in both, and no such range is 0.05 eV wide. Within that stretch it comes nearest at 3.02 eV, where ε is −1.9 + 7.7i along c and 1.9 + 7.6i along b."]}, "run_times": {"this_property": ["r²SCAN single point with independent-particle optics (6 atoms, 960 k-points, 89 bands, k·p interpolation between the k-points): 2.5 min on 4 vCPUs (AMD EPYC)."]}}